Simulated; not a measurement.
{"formula": "YCo3B2", "space_group": "P6/mmm", "property": "the elastic constants, and the bulk, shear and Young's moduli, in a hybrid", "method": {"name": "small strains in a hybrid, starting from the crystal as relaxed in B3LYP", "program": "dft", "run_in": "B3LYP", "as_run": ["There are no reliable elastic constants in B3LYP. The different strains' stresses disagree too much to give reliable elastic constants."], "in_general": "The crystal is strained slightly along each independent direction, in the hybrid that relaxed it and its own magnetic order. Each cell's atoms are relaxed on a coarse k-mesh, and r²SCAN's change of stress on a fine one corrects for that, except in a magnetic or correlated insulator, or where a strain nearly closes r²SCAN's gap. The moduli are Hill's means at 0 K. The DFT code relaxes the crystal and each strained cell's atoms, and gives the stresses. Our own scripts combine them and fit the constants.", "caveats": ["Those differ slightly, which adds to the error of any difference between the runs, and can by itself fail a check."]}, "caution": "Some of these results are doubtful; see the notes after them.", "structure": {"cell": {"a": 5.112, "c": 2.957}, "sites": [["Y", "1a", 0, 0, 0], ["Co", "3g", 0.5, 0, 0.5], ["B", "2c", "1/3", "2/3", 0]], "relaxed_in": "B3LYP", "starting_structure": "a measured one from the Crystallography Open Database"}, "values": {"bulk_modulus_in_GPa": null, "shear_modulus_in_GPa": null, "Young's_modulus_in_GPa": null}, "notes_on_the_results": {"notes": ["There are no reliable elastic constants in B3LYP. The different strains' stresses disagree too much to give reliable elastic constants.", "A linear fit to the stresses all the same gives, in GPa, C₁₁ = 273, C₁₂ = 30.0, C₁₃ = 53.4, C₃₃ = 286, C₄₄ = 114 (atoms relaxed under strains of about 2%, x along a and y in the plane of a and b, averaged over magnetic domains). Hill's mean of those gives a bulk modulus of 123 GPa and a shear modulus of 116 GPa. These numbers may be far off, and don't count as results."]}, "run_times": {"this_calculation": ["r²SCAN relaxation in a fixed cell for the elastic constants, 14 runs (12 atoms, 1,463 k-points, spin-polarised): from 2.2 min (6 steps) to 6.7 min (8 steps) on 16 vCPUs (AMD EPYC), summing to 62 min.", "B3LYP relaxation in a fixed cell for the elastic constants, 7 runs (12 atoms, 48 k-points, spin-polarised): from 7.2 min (4 steps) to 29 min (5 steps) on 16 vCPUs, summing to 1.7 h.", "r²SCAN single point for the elastic constants, 26 runs (12 atoms, spin-polarised): from 19 s (48 k-points) to 46 s (72 k-points) on 4 vCPUs (Intel Xeon), summing to 14 min.", "r²SCAN single point for the elastic constants, 14 runs (12 atoms, 1,463 k-points, spin-polarised): 30 s to 5.8 min each on 16 vCPUs, summing to 38 min.", "B3LYP single point for the elastic constants, 6 runs (12 atoms, 72 k-points, spin-polarised): 4.9 to 45 min each on 16 vCPUs, summing to 93 min.", "Together these used 80 vCPU-hours."]}}